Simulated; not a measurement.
{"formula": "MgBe2S3", "space_group": "Cc", "property": "spontaneous polarisation and its reversal", "method": {"name": "r²SCAN, by the Berry phase along a path from a relaxed non-polar structure, at 0 K", "program": "The DFT code, with our own scripts for that structure, the path, the branch and the barrier", "known_error": "The error of these figures isn't known, since our tests against measurement counted no such run."}, "notes": ["Of six far references that were found, DFT was given only the two that a learned potential, PET-OMat, chose after relaxing each itself. No value here is the potential's.", "References were sought only in the crystal's primitive cell. An antipolar order that needs a larger cell wasn't tried, and could lie far lower, even below the crystal.", "The search can miss a real ferroelectric, as in our tests it did NaNO₂, which reverses by turning its groups.", "The remaining notes are on the crystal's structure and ground state.", "The gap in r²SCAN is typically 20 to 30% too narrow, by our tests."], "caution": "Some of these results are doubtful; see the notes after them.", "structure": {"cell": {"a": 6.264, "b": 10.977, "c": 6.203, "beta": 108.31}, "sites": [["Mg", "4a", 0, 0.0883, 0], ["Be", "4a", 0.0028, 0.4168, 0.994], ["Be", "4a", 0.4956, 0.243, 0.9931], ["S", "4a", 0.3538, 0.3978, 0.0944], ["S", "4a", 0.3583, 0.2302, 0.627], ["S", "4a", 0.4072, 0.0803, 0.1303]], "relaxed_in": "r²SCAN", "starting_structure": "a calculated one from the Alexandria database"}, "values": {"spontaneous_polarisation_μC_per_cm2": null, "switching_barrier_upper_bound_meV_per_atom": null, "polar_well_depth_upper_bound_meV_per_atom": null, "ideal_switching_field_upper_bound_MV_per_cm": null}, "ground_state": {"method": "r²SCAN", "program": "dft", "energy_above_hull_meV_per_atom": 66, "magnetic_order": "none"}, "notes_on_the_results": {"notes": ["This run failed a check, so its figures are only in these notes, as calculated, and aren't given as values. The route that was found is so long and so high that it says little of the crystal's own polarisation.", "The polarisation came out as 68.2 μC/cm², along [−0.34 0 −1]. The polarisation is the change from the reference, a non-polar structure halfway to the reversed crystal, on the one branch that the Berry phase follows over 10 points of a path from there to the crystal, which are interpolated and not relaxed. It is the charge that this route carries, and one that moves other atoms, or turns whole molecules, can give another size or the opposite sign.", "Relaxed with its symmetry held, the reference has space group C2/c, and came out 274 meV per atom above the crystal.", "With its own axes and origin, it has a = 5.996 Å, b = 11.871 Å, c = 6.813 Å and beta = 112.58°, with Mg at 4e (0, 0.0382, 0.25), Be at 4e (0, 0.4423, 0.25), Be at 4e (0, 0.7752, 0.25), S at 4e (0, 0.6101, 0.25) and S at 8f (0.1724, 0.1279, 0.6066).", "From the reference to the crystal, the crystal's sites move along the polarisation by Mg +0.69, Be1 +0.73, Be2 +0.73, S1 +0.97, S2 −0.92 and S3 −0.05 Å, measured from the mean of the S atoms. The largest shift in any direction is 1.59 Å, of S.", "Barrier to reversal: at most 409 meV per atom, at 42% of the way from the crystal to the reference. The points between the two are interpolated and not relaxed, so the hump may be far smaller or absent on a better path, and another route could be easier. Without the hump, the barrier would be the reference's own height.", "Ideal switching field: at most 141 MV/cm, from the path's steepest slope of the energy against the polarisation, with the whole crystal turning over at once. Real crystals switch at far lower fields, by moving the walls between domains, if they don't break down first.", "The path has a gap at every point that was calculated, and the reference's is 3.16 eV.", "Another reference, in space group P-1, lies 379 meV per atom above the crystal. Its unrelaxed path's barrier is 666 meV per atom. By that route the polarisation would be 71.9 μC/cm² along [0.01 0 −1], since other atoms end in other places, and so more or less charge is carried across the crystal.", "The search found only far references, which take a large shear, or a shift of over 1.2 Å for some atom or 0.56 Å as a root mean square. A real crystal may well not switch by so long a route.", "A path with a barrier of over 300 meV per atom doesn't show that a field could reverse the crystal."]}, "run_times": {"this_property": ["The learned potential PET-OMat, screening of polarisation-switching paths (12 atoms, 6 paths): 37 s on 4 vCPUs (AMD EPYC).", "r²SCAN relaxation, 3 runs (12 atoms): from 8 s (48 k-points, 3 steps) to 12 s (4×4×4 k-mesh, 14 steps) on 16 vCPUs (AMD EPYC), summing to 32 s.", "r²SCAN relaxation (12 atoms, 48 k-points, 2 steps): 7 s on 4 vCPUs (AMD EPYC).", "r²SCAN single point, 2 runs (12 atoms): 8 s (216 k-points) and 10 s (240 k-points) on 16 vCPUs (AMD EPYC).", "r²SCAN single point with band energies, 2 runs (12 atoms, 48 k-points): 8 s (bands at 98 k-points) and 11 s (bands at 160 k-points) on 16 vCPUs (AMD EPYC).", "r²SCAN single point with band energies, 3 runs (12 atoms, 48 k-points): from 8 s (bands at 17 k-points) to 10 s (bands at 15 k-points) on 4 vCPUs (AMD EPYC), summing to 27 s.", "r²SCAN single point with Berry-phase polarisation, 20 runs (12 atoms, 100 k-points): 9 to 20 s each on 4 vCPUs (AMD EPYC), summing to 4.6 min.", "Together these used 41 vCPU-minutes."]}}